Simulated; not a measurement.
{"formula": "TlCaLaCl6", "space_group": "P-31c", "property": "band gap", "method": {"name": "HSE06, without phonons or spin–orbit coupling, but for the values that name the coupling", "program": "dft", "known_error": "In our tests on ten halides of Tl or Pb, HSE06 without spin–orbit coupling missed the measured gap by 0.3 eV on average, either way."}, "notes": ["The change that spin–orbit coupling makes to the gap is from HSE06 made self-consistent with it.", "In our tests on five halides of Tl or Pb, HSE06's gap with the coupling was 0.4 to 1.0 eV narrower than the measured one."], "values": {"band_gap_eV": 5.31, "gap_type": "indirect", "valence_top_at": "Γ", "conduction_bottom_at": "M", "least_direct_gap_eV": 5.46, "least_direct_gap_at": "Γ", "band_gap_with_spin_orbit_eV": 5.08, "gap_type_with_spin_orbit": "direct, or nearly so", "least_direct_gap_with_spin_orbit_eV": 5.08}, "structure": {"cell": {"a": 7.274, "c": 12.802}, "sites": [["Tl", "2b", 0, 0, 0], ["Ca", "2c", "1/3", "2/3", 0.25], ["La", "2d", "2/3", "1/3", 0.25], ["Cl", "12i", 0.0069, 0.3742, 0.1307]], "relaxed_in": "r²SCAN+rVV10", "starting_structure": "a calculated one from the Alexandria database"}, "ground_state": {"method": "r²SCAN+rVV10", "program": "dft", "energy_above_hull_meV_per_atom": 84, "band_gap_eV": 4.25, "band_gap_with_spin_orbit_eV": 4.15, "magnetic_order": "none"}, "run_times": {"this_property": ["HSE06 single point with band energies (18 atoms, 12 k-points, bands at 3 k-points): 40 s on 16 vCPUs (Intel Xeon).", "HSE06 single point (18 atoms, 12 k-points): 15 s on 16 vCPUs (Intel Xeon).", "HSE06+SOC single point (18 atoms, 12 k-points): 77 s on 16 vCPUs (Intel Xeon).", "Together these used 35 vCPU-minutes."]}}